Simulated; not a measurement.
{"material": "amorphous SiO₂/largely crystalline HfO₂ with an oxide layer of 75% Sr and 25% Ca", "family": "dipole layers between amorphous silica and largely crystalline hafnia", "design": {"dopant": "Sr", "codopant": "Ca", "share": 25}, "added_cations_1e14_per_cm2": {"Ca": 1.81, "Sr": 5.44}, "method": "Learned potentials made this structure. NEP89 quenched the two films, and PET-MAD relaxed them, and then, with every mass set to 25 u, melted the middle of the stack at 5000 K, held it at 3200 K for 4.5 ps, cooled it to 1400 K in 9 ps and then to 100 K, and relaxed it. r²SCAN at 500 eV (PAW, Γ point, dipole correction) then relaxed it for up to 12 steps, towards 0.12 eV/Å. Atoms tagged 0 stayed where the potentials put them, and those tagged 2 moved as one body. The undoped stacks' and crystalline oxides' values were calculated beforehand in the DFT code, with the same PAW files. A threshold shift is the vacuum step of a blank, which is the same stack with a layer of HfO₂, less this stack's.", "check_against_measurements": "This method missed its check: for six elements, differences between mean shifts were 0.32 V off, where 0.25 was allowed and predicting no change gives 0.44. That supports a large change's direction, and not its size. The other quantities are unchecked. No measured shift was compared for Ca. Measured with Sr alone, in other stacks: the most negative of five caps of unknown dose (Kirsch et al., Applied Physics Letters, 2008), whose shifts were 0.25 to 0.6 V in size (Sivasubramani et al., VLSI Symposium 2007).", "limits": "There is no silicon channel, gate metal or fixed charge, and the layer was put at the interface by hand. The potentials have no explicit long-range electrostatics. PET-MAD's energies favour large dipoles more than r²SCAN's do, so it probably exaggerates differences between layers. The slab's free faces can set its gap. The melt's height is fixed by an assumed volume for each oxide, which the added thickness mostly repeats.", "note": "This is one small glass. Its step scatters from glass to glass by 0.6 to 1.2 V, depending on the layer, so only the mean of many is a prediction. A state's shares are as the DFT code divides it among the atoms, and another division would give other shares.", "zero_of_the_shifts": "The blank only adds HfO₂ to HfO₂, which should shift nothing, yet its vacuum step lies 0.26 ± 0.05 V from that of the stack with no layer, for an unknown cause. So the zero of these shifts is unsure by about that much, and those from the blank were mostly more negative than the measured ones.", "threshold_shift_of_all_cells_V": {"mean": -1.085, "standard_error": 0.088, "cells": 127, "mean_from_the_stack_with_no_layer": -0.816}, "r2SCAN": {"vacuum_step_hafnia_less_silica_eV": 0.507, "slab_gap_eV": 3.516, "highest_filled_state_shares": {"O": 0.95, "Si": 0.0, "Hf": 0.05, "Sr": 0.0, "Ca": 0.0}, "lowest_empty_state_shares": {"O": 0.61, "Si": 0.1, "Hf": 0.05, "Sr": 0.23, "Ca": 0.01}, "threshold_shift_V": -2.402, "largest_force_left_eV_per_angstrom": 0.07, "dopants": {"Ca": {"effective_coordination_number": 4.91, "oxygen_bond_angstrom": 2.334, "share_of_its_oxygens_on_Si": 0.33, "share_of_its_oxygens_on_Hf": 0.67}, "Sr": {"effective_coordination_number": 4.7, "oxygen_bond_angstrom": 2.476, "share_of_its_oxygens_on_Si": 0.58, "share_of_its_oxygens_on_Hf": 0.42}}, "Si_O_Si_bridges": 44, "oxygens_on_one_Si": 8, "O_O_bonds": 0}, "structure_from_the_learned_potentials": {"cell_angstrom": [10.5, 10.5, 29.0], "elements": "O O O O Si Si O Si Si Si Si O O Si O O O O Si O O O Si O O O Si Si O Si Si Si Si O O O O Si O O O Si O Si O O O O Si O O O O O O Si Si O Si O O O O O Si O O O O Si O O Hf O O O O O O O O O O O O O O Hf O Hf O Hf O O Hf O O O O O Hf Hf O Hf O O O O O Hf O Hf Hf Hf O Hf O Hf O Hf O O O O O O Hf Hf Hf O Hf O O O Hf Hf Hf O O O O Hf Hf O Sr O O O Ca Sr O O O O Sr Sr Sr Ca O Sr", "tags": "1110011010111111010010010010010001010111011110111000001101001110101001011121111211222112221122121211212122222221122212121212111222121121211211121111111111111111", "positions_angstrom": [[1.365, 3.212, 10.572], [0.236, 6.362, 13.466], [4.451, 4.586, 13.296], [1.158, 9.436, 7.292], [10.282, 9.322, 8.098], [7.55, 4.78, 11.405], [5.35, 10.299, 14.81], [3.871, 9.848, 6.606], [0.972, 2.849, 12.105], [7.702, 5.45, 6.558], [4.116, 0.05, 9.498], [4.595, 6.515, 11.254], [1.208, 5.772, 11.036], [9.257, 6.894, 13.017], [2.738, 6.484, 13.08], [1.48, 4.085, 13.04], [6.388, 6.367, 6.359], [1.171, 9.388, 12.046], [8.786, 3.986, 8.951], [4.925, 8.612, 6.436], [10.229, 4.645, 9.166], [4.45, 1.598, 8.928], [5.206, 7.167, 7.119], [9.397, 0.146, 11.686], [5.641, 7.363, 8.684], [8.546, 9.056, 5.518], [4.342, 6.19, 12.847], [4.771, 2.083, 7.415], [7.656, 3.997, 5.824], [1.175, 4.661, 9.846], [1.164, 9.407, 5.68], [3.706, 4.853, 8.015], [9.131, 0.048, 5.921], [4.844, 4.931, 9.194], [3.899, 6.18, 7.079], [8.157, 3.63, 10.377], [9.299, 10.493, 7.551], [5.568, 3.366, 13.346], [4.948, 1.891, 12.962], [5.072, 7.094, 13.907], [9.624, 7.906, 7.638], [10.221, 9.31, 11.302], [6.457, 3.813, 12.055], [9.178, 1.224, 12.936], [5.43, 10.023, 10.168], [0.422, 7.996, 5.272], [2.91, 0.216, 10.601], [6.951, 5.973, 10.526], [5.481, 6.27, 9.901], [3.931, 3.467, 7.183], [6.352, 2.299, 7.282], [4.395, 0.877, 6.372], [0.125, 0.099, 5.215], [2.744, 9.601, 5.422], [8.591, 7.332, 14.392], [2.311, 0.054, 12.068], [9.46, 7.758, 6.002], [9.425, 7.989, 11.833], [7.792, 2.586, 6.629], [8.871, 6.288, 5.782], [1.657, 1.472, 12.548], [7.615, 1.442, 13.005], [8.535, 5.479, 12.484], [8.246, 1.367, 5.639], [4.315, 0.832, 14.158], [8.867, 2.793, 7.84], [3.295, 10.267, 13.319], [2.251, 5.004, 8.713], [7.91, 5.144, 8.164], [1.432, 5.664, 12.645], [3.472, 9.816, 8.194], [10.423, 9.314, 9.701], [1.854, 2.534, 18.65], [0.714, 4.189, 18.024], [1.442, 9.51, 23.782], [3.546, 1.855, 15.119], [5.896, 4.138, 18.096], [5.964, 7.9, 18.006], [3.138, 6.025, 19.956], [6.685, 6.012, 23.785], [3.123, 9.53, 20.096], [3.144, 2.503, 20.185], [1.757, 7.76, 21.966], [9.5, 9.515, 23.733], [9.496, 6.019, 23.74], [6.776, 5.977, 16.32], [0.661, 7.632, 17.992], [5.537, 0.762, 23.354], [4.287, 4.27, 21.772], [8.129, 6.016, 22.263], [5.65, 9.562, 19.847], [4.519, 7.848, 19.575], [4.287, 0.763, 21.767], [7.013, 4.264, 21.97], [7.074, 6.061, 18.302], [7.012, 0.764, 21.969], [0.642, 0.992, 17.985], [4.243, 6.022, 23.73], [8.381, 5.948, 20.084], [2.557, 5.958, 16.317], [5.541, 4.264, 23.357], [4.52, 0.742, 19.632], [7.011, 7.764, 21.972], [4.541, 4.288, 19.681], [1.76, 0.762, 21.965], [9.539, 0.764, 21.779], [9.499, 2.514, 23.734], [6.686, 9.514, 23.785], [1.758, 4.266, 21.96], [2.875, 9.512, 22.249], [4.244, 9.515, 23.722], [9.788, 0.79, 19.617], [1.868, 9.553, 18.263], [0.294, 0.762, 23.36], [9.538, 4.266, 21.78], [5.537, 7.763, 23.358], [3.233, 4.059, 18.156], [0.295, 4.263, 23.361], [5.63, 6.06, 19.754], [0.292, 7.761, 23.364], [8.397, 9.555, 20.041], [1.441, 6.009, 23.784], [0.382, 9.524, 19.67], [1.442, 2.516, 23.776], [8.425, 4.209, 18.0], [3.109, 0.819, 18.16], [7.094, 2.539, 18.648], [2.878, 6.014, 22.252], [8.127, 9.514, 22.261], [4.244, 2.515, 23.721], [9.774, 4.307, 19.609], [6.686, 2.514, 23.781], [8.442, 0.983, 18.13], [1.424, 9.473, 16.245], [8.129, 2.514, 22.26], [9.842, 7.667, 19.65], [2.876, 2.515, 22.247], [5.642, 2.498, 20.032], [8.389, 2.572, 20.166], [9.54, 7.761, 21.779], [0.423, 5.958, 19.845], [1.93, 5.968, 18.189], [7.18, 9.576, 18.363], [4.286, 7.762, 21.769], [1.277, 1.177, 15.509], [3.232, 7.989, 18.016], [9.728, 0.82, 14.381], [9.899, 2.635, 12.395], [9.784, 8.449, 16.265], [3.087, 8.03, 15.316], [6.365, 3.402, 14.733], [7.791, 9.463, 16.427], [5.98, 0.869, 18.04], [8.528, 7.63, 18.133], [6.62, 1.366, 10.875], [4.405, 4.386, 16.06], [8.357, 4.75, 15.356], [6.526, 8.0, 15.347], [0.393, 2.542, 20.023], [7.314, 1.002, 15.427]]}, "structure_after_r2SCAN": {"cell_angstrom": [10.5, 10.5, 29.0], "elements": "O O O O Si Si O Si Si Si Si O O Si O O O O Si O O O Si O O O Si Si O Si Si Si Si O O O O Si O O O Si O Si O O O O Si O O O O O O Si Si O Si O O O O O Si O O O O Si O O Hf O O O O O O O O O O O O O O Hf O Hf O Hf O O Hf O O O O O Hf Hf O Hf O O O O O Hf O Hf Hf Hf O Hf O Hf O Hf O O O O O O Hf Hf Hf O Hf O O O Hf Hf Hf O O O O Hf Hf O Sr O O O Ca Sr O O O O Sr Sr Sr Ca O Sr", "tags": "1110011010111111010010010010010001010111011110111000001101001110101001011121111211222112221122121211212122222221122212121212111222121121211211121111111111111111", "positions_angstrom": [[1.297, 3.247, 10.567], [0.189, 6.469, 13.412], [4.376, 4.67, 13.185], [1.158, 9.436, 7.292], [10.282, 9.322, 8.098], [7.546, 4.816, 11.404], [5.326, 10.427, 14.73], [3.871, 9.848, 6.606], [0.935, 2.907, 12.113], [7.702, 5.45, 6.558], [4.064, 0.069, 9.514], [4.565, 6.574, 11.192], [1.128, 5.813, 10.991], [9.206, 6.982, 12.985], [2.678, 6.58, 12.978], [1.421, 4.17, 13.021], [6.388, 6.367, 6.359], [1.104, 9.469, 12.052], [8.786, 3.986, 8.951], [4.925, 8.612, 6.436], [10.231, 4.659, 9.076], [4.45, 1.598, 8.928], [5.206, 7.167, 7.119], [9.328, 0.21, 11.608], [5.641, 7.363, 8.684], [8.546, 9.056, 5.518], [4.278, 6.282, 12.781], [4.771, 2.083, 7.415], [7.656, 3.997, 5.824], [1.141, 4.688, 9.823], [1.164, 9.407, 5.68], [3.706, 4.853, 8.015], [9.131, 0.048, 5.921], [4.856, 4.929, 9.178], [3.899, 6.18, 7.079], [8.201, 3.668, 10.398], [9.299, 10.493, 7.551], [5.497, 3.463, 13.292], [4.926, 1.976, 12.87], [4.999, 7.184, 13.84], [9.624, 7.906, 7.638], [10.173, 9.37, 11.281], [6.43, 3.857, 12.01], [9.143, 1.22, 12.931], [5.338, 10.027, 10.24], [0.422, 7.996, 5.272], [2.804, 0.269, 10.537], [6.95, 5.991, 10.501], [5.48, 6.275, 9.891], [3.931, 3.467, 7.183], [6.352, 2.299, 7.282], [4.395, 0.877, 6.372], [0.125, 0.099, 5.215], [2.744, 9.601, 5.422], [8.534, 7.472, 14.334], [2.265, 0.117, 12.034], [9.46, 7.758, 6.002], [9.362, 8.051, 11.772], [7.792, 2.586, 6.629], [8.871, 6.288, 5.782], [1.662, 1.546, 12.532], [7.593, 1.501, 13.008], [8.497, 5.546, 12.487], [8.246, 1.367, 5.639], [4.28, 0.928, 14.065], [8.867, 2.793, 7.84], [3.305, 10.321, 13.225], [2.251, 5.004, 8.713], [7.91, 5.144, 8.164], [1.372, 5.746, 12.604], [3.472, 9.816, 8.194], [10.427, 9.34, 9.689], [1.656, 2.825, 18.501], [0.508, 4.47, 17.86], [1.244, 9.803, 23.626], [3.498, 1.973, 14.979], [5.705, 4.433, 17.984], [5.781, 8.167, 17.867], [2.944, 6.307, 19.807], [6.486, 6.305, 23.629], [2.932, 9.817, 19.924], [2.953, 2.798, 20.02], [1.558, 8.053, 21.81], [9.302, 9.808, 23.577], [9.298, 6.312, 23.584], [6.584, 6.209, 16.202], [0.487, 7.942, 17.848], [5.339, 1.056, 23.198], [4.089, 4.563, 21.616], [7.931, 6.309, 22.107], [5.458, 9.845, 19.701], [4.332, 8.121, 19.441], [4.088, 1.056, 21.611], [6.814, 4.558, 21.814], [6.882, 6.352, 18.195], [6.813, 1.057, 21.813], [0.453, 1.254, 17.835], [4.044, 6.315, 23.574], [8.191, 6.226, 19.931], [2.345, 6.196, 16.153], [5.342, 4.557, 23.201], [4.327, 1.03, 19.478], [6.812, 8.057, 21.816], [4.336, 4.572, 19.544], [1.562, 1.056, 21.809], [9.341, 1.057, 21.623], [9.3, 2.807, 23.578], [6.487, 9.807, 23.629], [1.559, 4.559, 21.804], [2.676, 9.805, 22.093], [4.045, 9.808, 23.566], [9.594, 1.078, 19.464], [1.696, 9.818, 18.15], [0.096, 1.055, 23.204], [9.34, 4.559, 21.624], [5.338, 8.056, 23.202], [3.037, 4.353, 18.002], [0.097, 4.556, 23.205], [5.438, 6.346, 19.633], [0.094, 8.054, 23.208], [8.208, 9.843, 19.881], [1.243, 6.302, 23.628], [0.19, 9.815, 19.529], [1.243, 2.809, 23.62], [8.231, 4.483, 17.86], [2.92, 1.116, 17.999], [6.888, 2.821, 18.516], [2.679, 6.307, 22.096], [7.929, 9.807, 22.105], [4.046, 2.808, 23.565], [9.584, 4.592, 19.465], [6.487, 2.807, 23.625], [8.251, 1.274, 17.966], [1.359, 9.73, 16.104], [7.931, 2.807, 22.104], [9.656, 7.955, 19.498], [2.678, 2.808, 22.091], [5.449, 2.775, 19.89], [8.203, 2.855, 20.006], [9.341, 8.054, 21.623], [0.236, 6.24, 19.674], [1.742, 6.25, 18.042], [6.985, 9.839, 18.238], [4.088, 8.055, 21.613], [1.224, 1.409, 15.429], [3.052, 8.228, 17.874], [9.704, 0.692, 14.324], [9.882, 2.648, 12.456], [9.68, 8.807, 16.092], [3.016, 8.25, 15.264], [6.276, 3.554, 14.681], [7.653, 9.697, 16.316], [5.79, 1.14, 17.895], [8.352, 7.889, 17.981], [6.594, 1.354, 10.916], [4.304, 4.69, 15.952], [8.251, 4.98, 15.398], [6.439, 8.223, 15.214], [0.204, 2.828, 19.865], [7.235, 1.243, 15.425]]}, "run_times": ["melt and quench of 2 cells with the learned potential PET-MAD, 64 runs (160 atoms): 2,532 to 5,174 s each on 4 vCPUs (AMD EPYC, Intel Xeon).", "r²SCAN relaxation, 127 runs (160 atoms): 103 to 1,049 s each on 16 vCPUs (AMD EPYC, Intel Xeon).", "HSE06 single point, 4 runs (160 atoms): 415 to 643 s each on 16 vCPUs (AMD EPYC)."]}